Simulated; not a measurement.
{"formula": "Fe4Te3Se", "space_group": "Cmm2", "property": "effective masses", "method": {"name": "r²SCAN+rVV10 without spin–orbit coupling or phonons, as the bare bands' conductivity masses, averaged over each edge's carriers at 300 K", "program": "The DFT code and BoltzTraP2 26.3.1", "known_error": "We have no test on magnets, whose masses depend strongly on the functional."}, "notes": ["The layers lie in the ab plane.", "A carrier's mass is the harmonic mean over directions.", "The distance to the next band is the least at one k-point, among the states within 0.1 eV of the edge.", "The moments are held in their order, which a real crystal may have lost at 300 K. Another order, even of nearly the same energy, can halve or double a heavy mass.", "The remaining notes are on the crystal's structure and ground state.", "In square sheets of Fe in tetrahedra, r²SCAN gives moments that are too large, and often a gap. Real crystals with such sheets are mostly metals, with smaller moments or, as in FeSe and LiFeAs, no magnetic order.", "r²SCAN+rVV10 can choose the wrong magnetic order, or give one to a crystal that really has none."], "caution": "Some of these results are doubtful; see the notes after them.", "values": {"electron_mass_mₑ": 2.5, "electron_masses_by_direction_mₑ": {"along a": 1.7, "along b": 2.8, "along c": 3.9}, "electron_mass_within_layers_mₑ": 2.1, "electron_density_of_states_mass_mₑ": 3.7, "effective_density_of_conduction_states_at_300_K_per_cm3": 1.8e+20, "distance_to_the_next_conduction_band_of_its_spin_eV": 0.0, "hole_mass_mₑ": 1.3, "hole_masses_by_direction_mₑ": {"along b": 0.73, "along a": 1.1, "along c": 18}, "hole_mass_within_layers_mₑ": 0.88, "hole_density_of_states_mass_mₑ": 1.5, "effective_density_of_valence_states_at_300_K_per_cm3": 4.8e+19, "distance_to_the_next_valence_band_of_its_spin_eV": 0.2}, "structure": {"cell": {"a": 5.472, "b": 5.824, "c": 12.073}, "sites": [["Fe", "4c", 0.25, 0.25, 0], ["Fe", "4c", 0.25, 0.25, 0.4825], ["Te", "2a", 0, 0, 0.1386], ["Te", "2a", 0, 0, 0.6215], ["Te", "2b", 0, 0.5, 0.861], ["Se", "2b", 0, 0.5, 0.3675]], "relaxed_in": "r²SCAN+rVV10", "starting_structure": "a calculated one from the Materials Project"}, "ground_state": {"method": "r²SCAN+rVV10", "program": "dft", "energy_above_hull_meV_per_atom": 1, "magnetic_order": "antiferromagnetic"}, "notes_on_the_results": {"notes": ["The gap of these bands, 0.41 eV, is well under HSE06's, 1.09, but HSE06 can overstate the gaps of such compounds, so either may be the nearer.", "The real crystal may be a metal, without these band edges.", "The magnetic cell is twice as large as the crystal's primitive cell. That folds the bands, so the next band can be the same one, brought from another wavevector.", "The remaining notes are on the crystal's structure and ground state.", "The crystal's relaxation began in space group P4mm with 8 atoms in the primitive cell, and didn't keep that symmetry."]}, "run_times": {"this_property": ["r²SCAN+rVV10 single point with band energies, 6 runs (16 atoms, 100 k-points, spin-polarised): from 22 s (bands at 1 k-point) to 5.0 min (bands at 320 k-points) on 16 vCPUs, summing to 16 min.", "BoltzTraP2, band interpolation and Boltzmann transport (16 atoms, 16 bands, 456 irreducible k-points): 5 s on 4 vCPUs (AMD EPYC).", "Together these used 4.2 vCPU-hours."]}}